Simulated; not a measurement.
{"formula": "Mg3ZnTe4", "space_group": "P-43m", "property": "point defect", "of": {"defect": "Te on Zn's site"}, "method": {"name": "HSE06 supercell at one k-point, with the atoms held where r²SCAN+rVV10 left them after a search in PBEsol, and corrected for its size", "program": "VASP 6.6.1, with our DFT code for the band gap and the permittivities, and pydefect 0.10.1 for the correction", "known_error": "This sort of defect wasn't checked systematically, but donors' levels deeper than 0.1 eV were 0.3 eV from measured ones on average, and anion vacancies' 0.5 eV."}, "notes": ["Charges from +4 to −2 were calculated, in a supercell of 48 atoms whose images lie 11.0 Å apart. There, at one k-point, VASP relaxed 27 defect structures with PBEsol, and then, with r²SCAN+rVV10, the best at each charge that the defect held. A relaxation stops, often at its first step in the second functional, once it is predicted to gain under 4 meV more in the first or 8 meV in the second, and that gain is counted. One that runs out of steps may have up to 50 meV left. The size correction (after Kumagai and Oba) uses a static permittivity of 8.0.", "Only the nearest neighbours are listed, so longer bonds may be left out.", "The remaining notes are on the crystal's structure and ground state.", "The gap in r²SCAN+rVV10 is typically 20 to 30% too narrow, by our tests.", "With spin–orbit coupling a gap in r²SCAN+rVV10 is usually too narrow, so it needn't be nearer the real one than the gap without."], "caution": "Some of these results are doubtful; see the notes after them.", "values": {"host_band_gap_eV": 2.82, "stable_charges": [2, 1, 0, -2], "further_charges_may_be_stable": true, "transition_levels": [{"charges": "+2/+1", "above_valence_band_eV": 0.37, "below_conduction_band_eV": 2.45}, {"charges": "+1/0", "above_valence_band_eV": 0.7, "below_conduction_band_eV": 2.12}, {"charges": "0/-2", "above_valence_band_eV": 1.9, "below_conduction_band_eV": 0.92}]}, "structure": {"cell": {"a": 6.351}, "sites": [["Mg", "3c", 0, 0.5, 0.5], ["Zn", "1a", 0, 0, 0], ["Te", "4e", 0.242, 0.242, 0.242]], "relaxed_in": "r²SCAN+rVV10", "starting_structure": "a calculated one from the Alexandria database"}, "ground_state": {"method": "r²SCAN+rVV10", "program": "our DFT code", "energy_above_hull_meV_per_atom": 15, "magnetic_order": "none"}, "notes_on_the_results": {"notes": ["VASP then ran HSE06 on five of the defect's structures and on the perfect cell, with the atoms held. Those are the states that were stable in r²SCAN or might become so, and the hybrid hasn't tested any other charge. The valence-band top is the perfect cell's highest level, moved by r²SCAN's step from its k-point to the true top, and the gap of 2.8 eV is HSE06's by our DFT code. These values leave out spin–orbit coupling, which narrows the ground state's gap by 0.26 eV.", "As the Fermi level rises through the gap, the defect's charge goes from +2 to +1, then 0, then −2. (+2/+1) lies 0.37 eV above the valence-band top and 2.45 eV below the conduction-band bottom. (+1/0) lies 0.70 eV above the valence-band top and 2.12 eV below the conduction-band bottom. (0/−2) lies 1.90 eV above the valence-band top and 0.92 eV below the conduction-band bottom. It takes more than one electron at once, but there the charge −1 lies 0.01 eV higher, so near that a negative U isn't shown.", "Counting from the valence-band top, the study from r²SCAN+rVV10's energies, in the same gap, has (+2/+1) at 0.34 eV; (+1/0) at 0.75 eV; (0/−1) at 1.83 eV; (−1/−2) at 1.91 eV.", "At a charge of +2, it has 4 Te at 2.96 Å, where Zn had 4 Te at 2.66 Å. At a charge of +1, with one unpaired electron and 88% of the atoms' spin on two Te, it has 4 Te at 2.94 to 3.38 Å, where Zn had 4 Te at 2.66 Å, and lies 0.6 Å off the site. At a charge of 0, it has 3 Te at 2.94 to 2.98 Å, where Zn had 4 Te at 2.66 Å, and lies 1.1 Å off the site. At a charge of −2, it has 2 Te at 2.84 to 3.15 Å and 2 Mg at 2.86 to 2.90 Å, where Zn had 4 Te at 2.66 Å, and lies 1.8 Å off the site, and one Te atom has moved 1.5 Å away from the defect's site.", "HSE06 often makes so wide a gap too narrow, by a few tenths of an eV or, in the widest, by over 2 eV, so levels may lie further from one edge or both than is given, and one just inside the true gap may be missed."]}, "run_times": {"this_property": ["Our DFT code, r²SCAN single point, 2 runs (8 atoms): 4 s (32 k-points) and 30 s (256 k-points) on 4 vCPUs (Intel Xeon).", "Our DFT code, r²SCAN single point with band energies, 3 runs (8 atoms): from 7 s (32 k-points, bands at 4 k-points) to 11 s (32 k-points, bands at 19 k-points) on 4 vCPUs (Intel Xeon), summing to 25 s.", "Our DFT code, HSE06 single point (8 atoms, 32 k-points): 23 s on 16 vCPUs (Intel Xeon).", "Our DFT code, r²SCAN DFPT Γ-point phonons, permittivity and Born charges with their ground state (8 atoms, 54 k-points, 96-point k-mesh for the field's response in a reduced basis): 14 min on 4 vCPUs (Intel Xeon).", "pydefect, finite-size charge corrections, 31 runs: 2 to 3 s each on 4 vCPUs (Intel Xeon), summing to 68 s.", "Its runs, timed or not, include those on the perfect crystal, and the semilocal search for the defect's structures."]}}